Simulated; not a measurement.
{"formula": "Nb5Pd4P4", "space_group": "I4/m", "property": "surface energy and work function", "of": {"face": "(0 0 1)", "termination": "Nb5Pd4P4, with Nb5Pd4P4 at 1.81 Å beneath it as cut"}, "method": {"name": "r²SCAN on a slab", "program": "dft", "known_error": "In our r²SCAN tests, work functions were 0.2 eV too low on average and up to 0.7 (37 faces of 16 crystals), and five elements' mean surface energies within 21% of measurement; compounds' are untested."}, "notes": ["The surface stress is rough: in our test on one face of a metal, it went from 0.8 to 1.9 N/m with the mesh and the thickness.", "The cut breaks 14.8 Nb–P (2.58 to 2.68 Å), 11.1 Nb–Nb (2.95 to 3.46 Å), 7.4 Nb–Pd (2.89 Å), 7.4 Pd–P (2.36 Å) and 7.4 Pd–Pd (2.85 Å) bonds per nm², for the two new faces together.", "The slab is bare and stoichiometric. A learned potential (PET-OMat) chose its cut and starting positions, from which r²SCAN relaxed it. A reconstruction may have been missed, and no other thickness was tried."], "structure": {"cell": {"a": 10.383, "c": 3.623}, "sites": [["Nb", "2a", 0, 0, 0], ["Nb", "8h", 0.3125, 0.3778, 0], ["Pd", "8h", 0.1155, 0.5955, 0], ["P", "8h", 0.0594, 0.2437, 0]], "relaxed_in": "r²SCAN", "starting_structure": "a measured one from the Crystallography Open Database", "slab": {"atoms": 78, "thickness_A": 10.9, "surface_cell": {"a": 10.38, "b": 10.38, "gamma": 90.0}}}, "values": {"surface_energy_J_per_m2": 2.13, "work_function_eV": 4.2, "tensile_surface_stress_averaged_over_directions_N_per_m": 3.1, "outer_atoms_move_out_from_slab_middle_A": {"Nb": -0.24, "Pd": 0.03, "P": 0.09}}, "ground_state": {"method": "r²SCAN", "program": "dft", "energy_above_hull_meV_per_atom": 18, "magnetic_order": "none"}, "run_times": {"this_property": ["The learned potential PET-OMat, first guess at the structure, which DFT may not use (13 atoms): 9 s on 4 vCPUs (AMD EPYC).", "The learned potential PET-OMat, screening and relaxations of candidate slabs, 3 runs (at most 112 atoms): from 47 s (1 face) to 2.6 min (14 faces) on 16 vCPUs, summing to 4.5 min.", "r²SCAN relaxation in a fixed cell, 2 runs (26 atoms, cell with vacuum, 6 steps): 2.6 min (40 k-points) and 4.0 min (50 k-points) on 4 vCPUs (Intel Xeon 6975P-C).", "r²SCAN relaxation in a fixed cell (52 atoms, 30 k-points, cell with vacuum, 5 steps): 1.9 min on 16 vCPUs (AMD EPYC).", "r²SCAN single point, 5 runs: from 42 s (13 atoms, 1,296 k-points) to 5.9 min (52 atoms, 60 k-points, cell with vacuum) on 4 vCPUs, summing to 17 min.", "r²SCAN single point, 2 runs (26 atoms): 3 s (90 k-points, cell with vacuum) and 5 s (540 k-points) on one H100 GPU.", "r²SCAN relaxation in a fixed cell, 2 runs (cell with vacuum): 38 s (26 atoms, 50 k-points, 5 steps) and 93 s (78 atoms, 16 k-points, 8 steps) on 16 vCPUs (AMD EPYC).", "r²SCAN single point, 2 runs (cell with vacuum): 56 s (26 atoms, 120 k-points) and 87 s (78 atoms, 36 k-points) on 16 vCPUs (AMD EPYC).", "Together these used 4.5 vCPU-hours and 9 s of an H100.", "These runs were for 5 cuts of its faces together."]}}